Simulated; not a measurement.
{"formula": "Rb3W2Cl9", "space_group": "P6_3/mmc", "property": "electronic permittivity and Born charges", "method": {"name": "HSE06 perturbation theory, with the ions held, on the structure from r²SCAN+U+rVV10 (U = 3 eV on W), in its magnetic order and averaged over that order's domains", "program": "dft", "known_error": "In our tests of HSE06 on 15 magnetic insulators, beside four in which it gave no value or didn't finish, the electronic permittivity was typically 6% from the measured one, and no crystal's mean error was much over 10%, except in two compounds of Eu, whose values were 20 and 51% too high, but no tested crystal had a moment on a 4d or 5d metal."}, "notes": ["The indices and the reflectance, at normal incidence, hold well below the gap and above the vibrations, and the polarisability is by Clausius and Mossotti's relation. A single permittivity is a mean over directions, and the single index and the reflectance follow from the mean electronic permittivity. The principal indices are listed lowest first, and the birefringence is their spread.", "Tensors have x along a and y in the plane of a and b, and a Born tensor is that of the atom at its site's listed position, with a row for each direction of the field. An element's sites are numbered in the structure's order.", "The structure's stability wasn't tested in HSE06.", "The values leave out spin–orbit coupling.", "The remaining notes are on the crystal's structure and ground state.", "The magnetic orders were compared without spin–orbit coupling, which is strong on W, and can change which is lowest.", "r²SCAN+U+rVV10 can choose the wrong magnetic order, or give one to a crystal that really has none."], "caution": "Some of these results are doubtful; see the notes after them.", "structure": {"cell": {"a": 7.056, "c": 17.546}, "sites": [["Rb", "2b", 0, 0, 0.25], ["Rb", "4f", "1/3", "2/3", 0.0697], ["W", "4f", "1/3", "2/3", 0.6651], ["Cl", "6h", 0.4993, 0.9986, 0.25], ["Cl", "12k", 0.1698, 0.3396, 0.5888]], "relaxed_in": "r²SCAN+U+rVV10 (U = 3 eV on W)", "starting_structure": "a calculated one from the Materials Cloud three-dimensional crystals database, as copied in the data set Massive Atomic Diversity"}, "values": {"electronic_permittivity": 3.11, "refractive_index": 1.76, "principal_refractive_indices": [1.713, 1.713, 1.863], "birefringence": 0.15, "reflectance_below_the_gap": 0.076, "electronic_polarisability_Å3_per_formula_unit": 37.3, "electronic_permittivity_tensor": [[2.93, 0, 0], [0, 2.93, 0], [0, 0, 3.47]], "born_charges_e": [{"site": "Rb1", "mean": 1.21, "tensor": [[1.36, 0, 0], [0, 1.36, 0], [0, 0, 0.9]]}, {"site": "Rb2", "mean": 1.36, "tensor": [[1.27, 0, 0], [0, 1.27, 0], [0, 0, 1.53]]}, {"site": "W", "mean": 2.23, "tensor": [[2.04, 0, 0], [0, 2.04, 0], [0, 0, 2.62]]}, {"site": "Cl1", "mean": -0.83, "tensor": [[-0.39, 0, 0], [0, -1.27, 0], [0, 0, -0.81]]}, {"site": "Cl2", "mean": -0.99, "tensor": [[-0.62, 0, 0], [0, -1.21, -0.4], [0, -0.58, -1.13]]}]}, "ground_state": {"method": "r²SCAN+U+rVV10", "program": "dft", "energy_above_hull_meV_per_atom": 0, "magnetic_order": "antiferromagnetic"}, "notes_on_the_results": {"notes": ["Those differ slightly, which adds to the error of any difference between the runs, and can by itself fail a check.", "The field's k-mesh was a little too coarse. So HSE06's response is corrected by half of the change that PBEsol+U shows from that mesh to a converged one, since HSE06's electronic permittivity changed by about that share in our tests. Uncorrected, the mean electronic permittivity is 3.10.", "The remaining notes are on the crystal's structure and ground state.", "The crystal's relaxation began in space group P6_3/m with 28 atoms in the primitive cell, and ended within 0.03 Å of the higher symmetry of space group P6_3/mmc.", "The lowest calculated mixture of competing phases rests on the fitted energy of W, with which that metal's compounds are usually off by 0.1 eV for each of its atoms, and seldom by over 0.3. Alloys and other metal-rich compounds of W are left out in r²SCAN+U+rVV10, and one of them might lower the mixture.", "A U works against bonds between atoms of Mo or W, and favours moments in their place. In this crystal, atoms of Mo or W have moments, and their polyhedra share edges or faces. Not all such neighbours really bond. But if these do, their moments, their couplings and the gap may be false, and a form with shorter bonds may be more stable.", "The ground state's band edges weren't searched for again with spin–orbit coupling, so its gap with that may be too wide.", "The gap in r²SCAN+U+rVV10 may be too narrow, but a U on Mo or W can also open a gap in a crystal that is really a metal."]}, "run_times": {"this_property": ["HSE06 single point (56 atoms, 2 k-points, spin-polarised): 34 s on 16 vCPUs (AMD EPYC).", "HSE06 DFPT permittivity and Born charges with their ground state (56 atoms, 2 k-points, spin-polarised): 46 min on 32 vCPUs (AMD EPYC).", "PBEsol+U single point, 2 runs (56 atoms, spin-polarised): 19 s (8 k-points) and 29 s (36 k-points) on 16 vCPUs (AMD EPYC).", "PBEsol+U single point with band energies, 2 runs (56 atoms, 36 k-points, spin-polarised): 58 s (bands at 37 k-points) and 2.1 min (bands at 34 k-points) on 16 vCPUs.", "PBEsol+U DFPT permittivity and Born charges with their ground state (56 atoms, 2 k-points, spin-polarised): 3.4 min on 16 vCPUs (AMD EPYC).", "PBEsol+U DFPT permittivity and Born charges with their ground state (56 atoms, 8 k-points, further k-points of its own for the field's response, spin-polarised): 3.4 min on 16 vCPUs (Intel Xeon).", "Together these used 27 vCPU-hours."]}}